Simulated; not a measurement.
{"formula": "Y3Pt2Sn4", "space_group": "C2/m", "property": "Mössbauer parameters", "of": {"nucleus": "119Sn"}, "method": {"name": "r²SCAN", "program": "dft", "known_error": "In our tests its isomer shifts missed 27 measured ones by 0.12 mm/s on average, and its splittings were typically a quarter off, and too large for tin(II)."}, "notes": ["The parameters are for atoms at rest. Velocities are for the γ ray of 23.87 keV. The splitting has the sign of eQVzz, for the excited level's tabulated quadrupole moment Q of −132 mb (Stone, IAEA, INDC(NDS)-0833, 2021). A site's number counts its element's sites in the structure's order.", "The isomer shift is against CaSnO₃ or SnO₂, from the density at the nucleus by a straight line that is fitted to the measured shifts of 27 sites. How well it ranks similar crystals hasn't been tested.", "Spin–orbit coupling is left out, which can move the gradients at and beside Pt and Sn. In our tests it moved some heavy elements' by next to nothing, and Bi's in Bi₂Se₃ by over half."], "caution": "The crystal's structure or ground state is in some doubt; see the notes after the results.", "structure": {"cell": {"a": 11.276, "b": 4.589, "c": 8.905, "beta": 106.8}, "sites": [["Y", "2a", 0, 0, 0], ["Y", "4i", 0.3228, 0, 0.3559], ["Pt", "4i", 0.3789, 0, 0.6987], ["Sn", "4i", 0.0324, 0, 0.3595], ["Sn", "4i", 0.2942, 0, 0.9419]], "relaxed_in": "r²SCAN", "starting_structure": "a guess, made by putting other elements into a known structure and scaling its cell"}, "values": {"sites": {"Sn1": {"isomer_shift_mm_per_s": 1.74, "quadrupole_splitting_mm_per_s": 0.88, "Vzz_1e21_V_per_m2": -9.88, "asymmetry": 0.67, "Vzz_axis": "along b"}, "Sn2": {"isomer_shift_mm_per_s": 1.84, "quadrupole_splitting_mm_per_s": -0.83, "Vzz_1e21_V_per_m2": 9.95, "asymmetry": 0.26, "Vzz_axis": "along b"}}, "mean_isomer_shift_mm_per_s": 1.79}, "ground_state": {"method": "r²SCAN", "program": "dft", "energy_above_hull_meV_per_atom": 153, "magnetic_order": "none"}, "notes_on_the_results": {"notes": ["By Löwdin's projections, Sn1's valence shell holds 1.36 s and 3.07 p electrons, of which the p orbital along the axis of Vzz holds 1.09 electrons, and the two across it 0.99 each on average; Sn2's valence shell holds 1.36 s and 2.97 p electrons, of which the p orbital along the axis of Vzz holds 0.87 electrons, and the two across it 1.05 each on average. These counts move charge from anions to cations, so they compare only between sites with like neighbours, and to about 0.03 electron. In our tests an imbalance of under 0.2 electron followed the gradient poorly. In a few test crystals an s electron was worth about +3.6 mm/s of shift, and a p electron −0.4.", "The remaining notes are on the crystal's structure and ground state.", "Started from a learned potential's guess instead, DFT relaxes the crystal into another form, with space group C2/m and 23.73 Å³ per atom, which is 38 meV per atom lower, and which the energy above the hull doesn't count."]}, "run_times": {"this_property": ["r²SCAN single point with electric field gradients, 2 runs (9 atoms): 20 s (972 k-points) and 32 s (1,920 k-points) on 16 vCPUs (AMD EPYC).", "r²SCAN single point (9 atoms, 480 k-points): 15 s on 16 vCPUs (AMD EPYC).", "Together these used 18 vCPU-minutes."]}}